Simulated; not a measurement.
{"formula": "LaY3Al4", "space_group": "P4/mmm", "property": "Bader charges", "method": {"name": "r²SCAN, with Bader's analysis of the density", "program": "our DFT code", "known_error": "In our tests on over 100 crystals, our DFT code's and VASP's mean charges of an element differed by 0.01 e in the median, and by about 0.3 e at most, in perchlorates, where our DFT code's match a calculation with all the electrons."}, "notes": ["A Bader charge is not an oxidation state: in a salt it's usually smaller, and in an alloy it also counts how the atoms share the space.", "Our own script averages the atoms' charges, and gives any maximum of the density on a bond between two like atoms of a non-metal or metalloid to those atoms.", "Electrons between the atoms, as in an electride, count as an atom's unless the density has a maximum there."], "structure": {"cell": {"a": 5.172, "c": 7.319}, "sites": [["La", "1a", 0, 0, 0], ["Y", "1b", 0, 0, 0.5], ["Y", "1c", 0.5, 0.5, 0], ["Y", "1d", 0.5, 0.5, 0.5], ["Al", "4i", 0, 0.5, 0.2628]], "relaxed_in": "r²SCAN", "starting_structure": "a calculated one from the Alexandria database"}, "values": {"mean_charges_e": {"La": 0.99, "Y": 1.37, "Al": -1.28}, "mean_basin_volumes_Å3": {"La": 24.7, "Y": 17.9, "Al": 29.3}}, "ground_state": {"method": "r²SCAN", "program": "our DFT code", "energy_above_hull_meV_per_atom": 63, "magnetic_order": "none"}, "run_times": {"this_property": ["Our DFT code, r²SCAN single point with Bader charges (8 atoms, 490 k-points): 10 s on 4 vCPUs (AMD EPYC)."]}}